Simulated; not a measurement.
{"material": "amorphous SiO₂/largely crystalline HfO₂ with an oxide layer of 50% Al and 50% Ra", "family": "dipole layers between amorphous silica and largely crystalline hafnia", "design": {"dopant": "Ra", "codopant": "Al", "share": 50}, "added_cations_1e14_per_cm2": {"Al": 3.63, "Ra": 3.63}, "method": "Learned potentials made this structure. NEP89 quenched the two films, and PET-MAD relaxed them, and then, with every mass set to 25 u, melted the middle of the stack at 5000 K, held it at 3200 K for 4.5 ps, cooled it to 1400 K in 9 ps and then to 100 K, and relaxed it. r²SCAN at 500 eV (PAW, Γ point, dipole correction) then relaxed it for up to 12 steps, towards 0.12 eV/Å. Atoms tagged 0 stayed where the potentials put them, and those tagged 2 moved as one body. The undoped stacks' and crystalline oxides' values were calculated beforehand in the DFT code, with the same PAW files. A threshold shift is the vacuum step of a blank, which is the same stack with a layer of HfO₂, less this stack's.", "check_against_measurements": "This method missed its check: for six elements, differences between mean shifts were 0.32 V off, where 0.25 was allowed and predicting no change gives 0.44. That supports a large change's direction, and not its size. The other quantities are unchecked. Measured with Al alone, in other stacks: +40 mV for each 10¹⁴/cm² (Suarez-Segovia et al., IEEE Electron Device Letters), and +0.12 V for 0.56 nm of its oxide (Zheng et al., IEEE Transactions on Electron Devices, 2022). No measured shift was compared for Ra.", "limits": "There is no silicon channel, gate metal or fixed charge, and the layer was put at the interface by hand. The potentials have no explicit long-range electrostatics. PET-MAD's energies favour large dipoles more than r²SCAN's do, so it probably exaggerates differences between layers. The slab's free faces can set its gap. The melt's height is fixed by an assumed volume for each oxide, which the added thickness mostly repeats.", "note": "This is one small glass. Its step scatters from glass to glass by 0.6 to 1.2 V, depending on the layer, so only the mean of many is a prediction. A state's shares are as the DFT code divides it among the atoms, and another division would give other shares.", "zero_of_the_shifts": "The blank only adds HfO₂ to HfO₂, which should shift nothing, yet its vacuum step lies 0.26 ± 0.05 V from that of the stack with no layer, for an unknown cause. So the zero of these shifts is unsure by about that much, and those from the blank were mostly more negative than the measured ones.", "threshold_shift_of_all_cells_V": {"mean": -0.494, "standard_error": 0.077, "cells": 127, "mean_from_the_stack_with_no_layer": -0.227}, "r2SCAN": {"vacuum_step_hafnia_less_silica_eV": -1.11, "slab_gap_eV": 3.905, "highest_filled_state_shares": {"O": 0.95, "Si": 0.01, "Hf": 0.02, "Al": 0.0, "Ra": 0.01}, "lowest_empty_state_shares": {"O": 0.42, "Si": 0.0, "Hf": 0.57, "Al": 0.0, "Ra": 0.01}, "threshold_shift_V": -0.439, "largest_force_left_eV_per_angstrom": 0.071, "dopants": {"Al": {"effective_coordination_number": 3.85, "oxygen_bond_angstrom": 1.766, "share_of_its_oxygens_on_Si": 0.46, "share_of_its_oxygens_on_Hf": 0.54}, "Ra": {"effective_coordination_number": 6.16, "oxygen_bond_angstrom": 2.773, "share_of_its_oxygens_on_Si": 0.29, "share_of_its_oxygens_on_Hf": 0.75}}, "Si_O_Si_bridges": 43, "oxygens_on_one_Si": 10, "O_O_bonds": 0}, "structure_from_the_learned_potentials": {"cell_angstrom": [10.5, 10.5, 29.0], "elements": "O O Si O O O O O O O Si O O O Si Si O O Si Si O O Si Si O O Si O Si Si O Si Si Si Si Si O Si Si O Si O Si O O O O O Si O O O O O O Si O O O O O O O Si O O Si O O O O O Hf O O Hf O O O O O Hf Hf Hf O Hf O O O O Hf O O O Hf O O Hf Hf O O O O O O O Hf O O O Hf Hf Hf O O O O O O O O Hf O O O Hf Hf Hf O Hf O Hf O O Hf O O O O Hf Hf Hf O O O O O Al O Ra O Al O O O Ra Ra Al Al O O Ra", "tags": "010111010010110100001001011111000111000000000101000011110111110111111000211212212211112222212211112211211212211121122121221121121222211211221221111111111111111111", "positions_angstrom": [[8.918, 8.432, 8.199], [3.37, 0.653, 11.994], [9.775, 1.052, 6.965], [8.08, 10.101, 9.98], [0.168, 8.736, 9.975], [5.791, 0.574, 10.966], [4.837, 8.443, 7.797], [1.275, 0.892, 16.636], [6.283, 1.078, 8.413], [0.777, 1.049, 6.378], [7.57, 7.38, 12.28], [5.702, 6.305, 5.369], [0.841, 0.554, 11.004], [4.996, 6.696, 9.802], [7.134, 6.383, 6.241], [1.856, 0.012, 12.164], [3.78, 4.45, 5.114], [2.109, 9.531, 5.253], [1.842, 8.138, 6.094], [5.511, 2.351, 7.767], [9.381, 1.982, 15.704], [2.535, 3.349, 7.067], [4.111, 5.93, 5.764], [7.846, 3.836, 10.171], [6.579, 3.515, 7.544], [1.888, 8.898, 11.94], [0.48, 1.512, 9.752], [2.114, 6.907, 10.246], [0.258, 2.108, 16.657], [9.015, 8.736, 9.788], [4.159, 5.885, 7.388], [8.142, 3.76, 7.267], [2.794, 3.078, 8.637], [10.298, 3.979, 11.622], [2.418, 5.399, 10.691], [1.736, 8.473, 10.354], [8.94, 2.442, 6.666], [2.239, 0.499, 5.951], [9.228, 8.556, 6.608], [8.087, 7.658, 5.839], [5.133, 6.892, 8.232], [8.111, 5.044, 6.241], [3.501, 2.99, 5.803], [4.367, 2.756, 8.836], [4.866, 2.257, 6.293], [0.011, 2.867, 10.48], [2.849, 6.98, 5.446], [6.34, 4.447, 10.303], [3.508, 9.333, 8.126], [3.264, 0.193, 7.232], [6.653, 6.576, 7.783], [2.259, 8.384, 7.663], [8.424, 7.647, 10.864], [10.298, 3.417, 13.136], [1.17, 4.906, 11.655], [4.932, 0.997, 12.251], [0.204, 7.961, 6.151], [2.39, 4.411, 9.434], [7.714, 2.224, 10.325], [5.542, 0.421, 13.713], [4.996, 2.548, 12.802], [1.354, 0.44, 13.602], [8.663, 4.085, 8.777], [7.007, 0.825, 9.901], [2.97, 9.393, 9.685], [8.45, 6.796, 13.514], [5.413, 5.62, 10.949], [1.901, 1.829, 9.073], [8.817, 4.549, 11.29], [9.102, 10.183, 6.356], [2.8, 1.732, 5.02], [9.939, 0.973, 8.585], [10.324, 8.089, 23.553], [5.324, 0.36, 20.233], [7.452, 0.815, 17.704], [6.823, 2.842, 23.555], [1.935, 5.648, 20.318], [1.576, 4.135, 23.927], [3.323, 1.366, 22.166], [2.416, 7.268, 16.431], [10.322, 9.341, 21.969], [3.324, 2.84, 23.553], [4.611, 4.123, 16.884], [9.913, 9.411, 19.561], [7.639, 9.628, 15.213], [1.971, 6.846, 18.716], [8.574, 1.696, 23.98], [3.323, 6.617, 22.168], [6.825, 6.616, 22.167], [8.572, 9.385, 23.927], [8.574, 5.504, 22.454], [8.576, 0.265, 20.328], [10.324, 6.619, 22.164], [1.572, 1.694, 23.978], [1.564, 5.379, 16.091], [5.865, 8.845, 17.519], [3.02, 5.201, 18.022], [10.327, 2.236, 20.096], [3.324, 8.091, 23.554], [5.073, 1.694, 23.979], [0.805, 0.391, 20.012], [4.984, 8.364, 14.935], [10.323, 1.368, 22.167], [6.028, 2.895, 15.792], [8.632, 7.176, 16.518], [5.074, 6.944, 23.979], [7.796, 9.307, 17.096], [6.823, 9.34, 21.971], [10.323, 4.091, 21.973], [8.074, 4.725, 17.992], [6.948, 1.253, 19.574], [7.863, 2.995, 16.943], [6.825, 8.089, 23.554], [3.456, 8.152, 18.597], [8.284, 2.78, 20.231], [5.069, 4.135, 23.928], [8.57, 4.136, 23.929], [3.885, 2.901, 18.315], [6.824, 1.367, 22.167], [8.498, 4.375, 15.359], [8.576, 6.944, 23.98], [5.073, 0.254, 22.454], [0.254, 7.64, 19.394], [9.774, 9.734, 17.631], [3.323, 4.09, 21.969], [3.194, 4.119, 19.8], [7.066, 4.374, 19.845], [1.572, 0.255, 22.452], [5.141, 5.09, 20.234], [5.073, 5.505, 22.455], [5.073, 9.384, 23.928], [8.572, 0.256, 22.454], [6.823, 4.089, 21.971], [8.198, 8.215, 19.012], [9.144, 6.46, 18.398], [1.572, 9.385, 23.925], [1.62, 2.912, 19.961], [8.467, 5.717, 20.285], [3.324, 9.339, 21.97], [10.324, 2.84, 23.555], [4.496, 7.62, 16.638], [1.573, 5.505, 22.455], [1.572, 6.944, 23.979], [6.39, 2.981, 18.495], [5.436, 5.909, 17.033], [0.418, 5.766, 17.72], [7.719, 2.288, 13.551], [6.153, 2.174, 14.132], [6.33, 6.308, 12.055], [3.056, 0.439, 18.551], [3.875, 5.188, 11.46], [9.035, 3.054, 14.264], [3.378, 4.54, 15.424], [9.924, 2.426, 18.073], [0.23, 6.101, 14.895], [2.408, 2.939, 13.607], [5.688, 8.005, 19.969], [8.952, 6.113, 15.041], [6.26, 9.306, 14.168], [0.988, 3.431, 16.078], [6.882, 8.762, 12.67], [0.419, 9.147, 15.173]]}, "structure_after_r2SCAN": {"cell_angstrom": [10.5, 10.5, 29.0], "elements": "O O Si O O O O O O O Si O O O Si Si O O Si Si O O Si Si O O Si O Si Si O Si Si Si Si Si O Si Si O Si O Si O O O O O Si O O O O O O Si O O O O O O O Si O O Si O O O O O Hf O O Hf O O O O O Hf Hf Hf O Hf O O O O Hf O O O Hf O O Hf Hf O O O O O O O Hf O O O Hf Hf Hf O O O O O O O O Hf O O O Hf Hf Hf O Hf O Hf O O Hf O O O O Hf Hf Hf O O O O O Al O Ra O Al O O O Ra Ra Al Al O O Ra", "tags": "010111010010110100001001011111000111000000000101000011110111110111111000211212212211112222212211112211211212211121122121221121121222211211221221111111111111111111", "positions_angstrom": [[8.918, 8.432, 8.199], [3.364, 0.788, 11.916], [9.775, 1.052, 6.965], [8.078, 10.136, 9.963], [0.154, 8.74, 9.997], [5.784, 0.658, 10.955], [4.837, 8.443, 7.797], [1.318, 1.186, 16.555], [6.283, 1.078, 8.413], [0.777, 1.049, 6.378], [7.489, 7.493, 12.253], [5.702, 6.305, 5.369], [0.827, 0.565, 10.971], [4.998, 6.718, 9.798], [7.134, 6.383, 6.241], [1.88, 0.098, 12.135], [3.78, 4.45, 5.114], [2.109, 9.531, 5.253], [1.842, 8.138, 6.094], [5.511, 2.351, 7.767], [9.362, 2.194, 15.654], [2.535, 3.349, 7.067], [4.111, 5.93, 5.764], [7.848, 3.868, 10.179], [6.579, 3.515, 7.544], [1.918, 8.977, 11.939], [0.474, 1.535, 9.743], [2.115, 6.943, 10.246], [0.252, 2.352, 16.584], [9.005, 8.762, 9.786], [4.159, 5.885, 7.388], [8.142, 3.76, 7.267], [2.794, 3.078, 8.637], [10.312, 4.01, 11.593], [2.423, 5.429, 10.671], [1.735, 8.51, 10.378], [8.94, 2.442, 6.666], [2.239, 0.499, 5.951], [9.228, 8.556, 6.608], [8.087, 7.658, 5.839], [5.133, 6.892, 8.232], [8.111, 5.044, 6.241], [3.501, 2.99, 5.803], [4.367, 2.756, 8.836], [4.866, 2.257, 6.293], [0.011, 2.902, 10.444], [2.849, 6.98, 5.446], [6.345, 4.485, 10.301], [3.508, 9.333, 8.126], [3.264, 0.193, 7.232], [6.653, 6.576, 7.783], [2.259, 8.384, 7.663], [8.362, 7.697, 10.84], [10.324, 3.455, 13.099], [1.178, 4.936, 11.616], [4.914, 1.155, 12.206], [0.204, 7.961, 6.151], [2.413, 4.433, 9.412], [7.721, 2.256, 10.318], [5.524, 0.62, 13.676], [4.986, 2.715, 12.706], [1.388, 0.557, 13.555], [8.663, 4.085, 8.777], [7.008, 0.861, 9.905], [2.967, 9.411, 9.672], [8.384, 6.994, 13.494], [5.402, 5.646, 10.954], [1.9, 1.836, 9.066], [8.832, 4.595, 11.272], [9.102, 10.183, 6.356], [2.8, 1.732, 5.02], [9.939, 0.973, 8.585], [10.376, 8.456, 23.48], [5.364, 0.734, 20.181], [7.431, 1.092, 17.648], [6.876, 3.208, 23.482], [1.988, 6.012, 20.25], [1.629, 4.501, 23.854], [3.376, 1.733, 22.092], [2.393, 7.52, 16.373], [10.374, 9.707, 21.896], [3.376, 3.206, 23.48], [4.62, 4.423, 16.81], [9.922, 9.771, 19.415], [7.61, 9.832, 15.104], [1.978, 7.157, 18.609], [8.626, 2.062, 23.906], [3.376, 6.984, 22.094], [6.877, 6.983, 22.094], [8.624, 9.751, 23.854], [8.626, 5.87, 22.381], [8.64, 0.64, 20.253], [10.377, 6.985, 22.09], [1.625, 2.06, 23.904], [1.549, 5.636, 16.021], [5.848, 9.137, 17.42], [3.019, 5.487, 17.942], [10.368, 2.543, 20.009], [3.376, 8.457, 23.481], [5.125, 2.06, 23.906], [0.834, 0.716, 19.912], [4.93, 8.602, 14.852], [10.375, 1.734, 22.093], [6.015, 3.143, 15.716], [8.649, 7.446, 16.441], [5.126, 7.31, 23.906], [7.76, 9.601, 17.004], [6.875, 9.706, 21.897], [10.375, 4.458, 21.9], [8.123, 5.044, 17.915], [6.99, 1.595, 19.512], [7.892, 3.293, 16.881], [6.877, 8.456, 23.481], [3.447, 8.472, 18.484], [8.33, 3.137, 20.179], [5.122, 4.501, 23.854], [8.622, 4.503, 23.856], [3.951, 3.224, 18.29], [6.876, 1.734, 22.094], [8.504, 4.597, 15.28], [8.628, 7.31, 23.906], [5.126, 0.62, 22.381], [0.278, 8.007, 19.252], [9.745, 10.081, 17.512], [3.376, 4.457, 21.896], [3.227, 4.452, 19.725], [7.115, 4.72, 19.767], [1.624, 0.621, 22.379], [5.184, 5.43, 20.177], [5.126, 5.871, 22.382], [5.125, 9.751, 23.854], [8.624, 0.622, 22.381], [6.875, 4.456, 21.898], [8.202, 8.557, 18.914], [9.17, 6.796, 18.327], [1.624, 9.751, 23.852], [1.65, 3.254, 19.932], [8.493, 6.084, 20.21], [3.376, 9.705, 21.897], [10.376, 3.207, 23.482], [4.478, 7.895, 16.578], [1.625, 5.871, 22.382], [1.624, 7.31, 23.906], [6.45, 3.309, 18.436], [5.446, 6.2, 16.949], [0.419, 6.05, 17.659], [7.691, 2.523, 13.477], [6.133, 2.394, 14.064], [6.299, 6.36, 12.058], [3.121, 0.752, 18.483], [3.868, 5.218, 11.445], [9.024, 3.232, 14.212], [3.363, 4.782, 15.371], [9.921, 2.708, 17.996], [0.215, 6.36, 14.822], [2.417, 3.019, 13.678], [5.664, 8.36, 19.921], [8.949, 6.341, 15.0], [6.228, 9.49, 14.086], [0.918, 3.712, 16.005], [6.756, 8.872, 12.57], [0.388, 9.304, 15.129]]}, "run_times": ["melt and quench of 2 cells with the learned potential PET-MAD, 64 runs (162 atoms): 1,942 to 4,843 s each on 4 vCPUs (AMD EPYC, Intel Xeon).", "r²SCAN relaxation, 128 runs (162 atoms): 213 to 3,487 s each on 16 vCPUs (AMD EPYC, Intel Xeon).", "HSE06 single point, 4 runs (162 atoms): 489 to 642 s each on 16 vCPUs (AMD EPYC)."]}